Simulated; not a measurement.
{"formula": "Zr2PdZn16", "space_group": "R3m", "property": "electric field gradients and quadrupole couplings", "method": {"name": "r²SCAN", "program": "our DFT code", "known_error": "In our tests on 74 crystals, 83 quadrupole couplings of various elements lay typically 10% from the measured ones, and within 25% four times in five, though small ones can be far off."}, "notes": ["The gradients are for atoms at rest. Vzz is the tensor's principal value of largest size. A coupling is the size of eQVzz/h, for the isotope's tabulated quadrupole moment Q (Stone, IAEA, INDC(NDS)-0833, 2021). A site's number counts its element's sites in the structure's order.", "The gradient at Pd is what is left of large parts that cancel. In our repeats of gradients over 0.3 × 10²¹ V/m² that passed our other checks, our DFT code's and VASP's sizes differed by over a quarter at 3 of 36 sites of Pd and 12 of 55 of Pt."], "caution": "Some of these results are doubtful; see the notes after them.", "structure": {"cell": {"a": 8.7, "c": 12.776}, "sites": [["Zr", "3a", 0, 0, 0], ["Zr", "3a", 0, 0, 0.3276], ["Pd", "3a", 0, 0, 0.5648], ["Zn", "3a", 0, 0, 0.7689], ["Zn", "9b", 0.163, 0.837, 0.1467], ["Zn", "9b", 0.1657, 0.8343, 0.4961], ["Zn", "9b", 0.1736, 0.8264, 0.8457], ["Zn", "18c", 0.0358, 0.3689, 0.3289]], "relaxed_in": "r²SCAN", "starting_structure": "a calculated one from the Alexandria database"}, "values": {"sites": {"Zr1": {"Vzz_1e21_V_per_m2": -0.2, "asymmetry": 0.0, "isotope": "91Zr", "quadrupole_coupling_size_MHz": 0.835, "highest_NQR_line_MHz": 0.251}, "Zr2": {"Vzz_1e21_V_per_m2": -0.65, "asymmetry": 0.0, "isotope": "91Zr", "quadrupole_coupling_size_MHz": 2.76, "highest_NQR_line_MHz": 0.829}, "Pd": {"Vzz_1e21_V_per_m2": -1.64, "asymmetry": 0.0, "isotope": "105Pd", "quadrupole_coupling_size_MHz": 26.2, "highest_NQR_line_MHz": 7.85}, "Zn1": {"Vzz_1e21_V_per_m2": -4.11, "asymmetry": 0.0, "Vzz_axis": "along c (towards a neighbouring Pd)", "isotope": "67Zn", "quadrupole_coupling_size_MHz": 12.1, "highest_NQR_line_MHz": 3.64}, "Zn2": {"Vzz_1e21_V_per_m2": 2.2, "asymmetry": 0.61, "Vzz_axis": "at 77° to its shortest bond (to Zn)", "isotope": "67Zn", "quadrupole_coupling_size_MHz": 6.49, "highest_NQR_line_MHz": 1.83}, "Zn3": {"Vzz_1e21_V_per_m2": -1.04, "asymmetry": 0.75, "Vzz_axis": "at 56° to its shortest bond (to Zn)", "isotope": "67Zn", "quadrupole_coupling_size_MHz": 3.08, "highest_NQR_line_MHz": 0.848}, "Zn4": {"Vzz_1e21_V_per_m2": -1.57, "asymmetry": 0.94, "Vzz_axis": "at right angles to c", "isotope": "67Zn", "quadrupole_coupling_size_MHz": 4.64, "highest_NQR_line_MHz": 1.24}, "Zn5": {"Vzz_1e21_V_per_m2": -2.56, "asymmetry": 0.66, "Vzz_axis": "at 43° to its shortest bond (to Zn)", "isotope": "67Zn", "quadrupole_coupling_size_MHz": 7.54, "highest_NQR_line_MHz": 2.11}}}, "ground_state": {"method": "r²SCAN", "program": "our DFT code", "energy_above_hull_meV_per_atom": 8, "magnetic_order": "none"}, "notes_on_the_results": {"notes": ["At Zr1, Zr2 and Pd, a coarser mesh of k-points may change the gradient by up to a quarter, or by 0.04 × 10²¹ V/m² where it is small.", "Where the asymmetry is near 1, Vzz's sign and axis say little."]}, "run_times": {"this_property": ["Our DFT code, r²SCAN single point with electric field gradients, 2 runs (19 atoms): 25 s (400 k-points) and 46 s (864 k-points) on 16 vCPUs (AMD EPYC)."]}}